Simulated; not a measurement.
{"formula": "Sr3Rh2Zn9", "space_group": "Immm", "property": "optical response and colour of a metal", "method": {"name": "r²SCAN", "program": "dft", "known_error": "In our tests on 21 metals, its reflectance near 633 nm missed the measured one by 4 percentage points in the median, but by 19 to 28 in copper, TiN and AuAl₂, and in an earlier test by 38 in VN."}, "notes": ["The spectrum is that of independent particles, without local fields or spin–orbit coupling. The free electrons' damping isn't calculated, but taken as 0.1 eV. The transitions between bands are smeared by 0.1 eV, and their lifetimes, which would smooth peaks and dips, are left out.", "A reflectance is a flat surface's at normal incidence, and the colour is that of its mirror reflection in daylight. They and ε are means over polarisations. The film is free-standing and has that mean ε, and the sunlight is AM1.5G. The sphere is far smaller than the wavelength, and a value for a range is a mean over photon energy.", "The lowest plasmon is taken as the first energy at which ε₁ rises through zero with an ε₂ under 2, or under 5 if that zero is sharp. The strongest peak of energy loss can lie far higher. Over 8 eV ε₁ often grazes zero, so the plasmon can be many eV wide, and another zero could have counted. Its energy hasn't been tested against measurement."], "values": {"unscreened_plasma_energy_of_free_electrons_eV": 3.7, "least_unscreened_plasma_energy_over_polarisations_eV": 2.88, "polarisation_of_plasmon_and_onset": "along a", "lowest_plasmon_eV": 11.8, "interband_onset_eV": null, "reflectance_percent": {"450 nm": 53, "550 nm": 64, "633 nm": 66, "650 nm": 66}, "permittivity_at_633_nm": {"ε1": -9.7, "ε2": 15}, "interband_ε2": {"0.5 eV": 98, "0.75 eV": 52, "1 eV": 37, "1.25 eV": 26, "1.5 eV": 19, "2 eV": 14, "3 eV": 8.6, "5 eV": 4.1}, "plasmonic_quality_−ε1/ε2_at_633_nm": 0.64, "colour_CIELAB": {"L*": 83, "a*": -1, "b*": 9, "C*": 9}, "sunlight_absorbed_by_an_opaque_piece_percent": 34, "daylight_through_a_10_nm_film_percent": 33, "width_of_hyperbolic_range_eV": 0.0, "absorption_of_a_small_sphere_in_water_um2_per_um3": {"400 to 700 nm": 24, "700 to 1350 nm": 4.9}, "mean_interband_ε2_from_800_to_2500_nm": 41}, "structure": {"cell": {"a": 4.291, "b": 9.548, "c": 13.453}, "sites": [["Sr", "2a", 0, 0, 0], ["Sr", "4i", 0, 0, 0.2981], ["Rh", "4h", 0, 0.177, 0.5], ["Zn", "2d", 0.5, 0, 0.5], ["Zn", "8l", 0, 0.2827, 0.1099], ["Zn", "8l", 0, 0.346, 0.3479]], "relaxed_in": "r²SCAN", "starting_structure": "a calculated one from the Alexandria database"}, "ground_state": {"method": "r²SCAN", "program": "dft", "energy_above_hull_meV_per_atom": 44, "magnetic_order": "none"}, "notes_on_the_results": {"notes": ["The free electrons' plasma energy is 3.70 eV (4.9 along a, 2.9 along b and 3.0 along c). The plasmon is given for light polarised along a, where the crystal conducts best. With the transitions between bands, the lowest plasmon lies at 11.80 eV, where that polarisation's ε₁ rises through zero and ε₂, with the free electrons' part, is 0.84.", "For light polarised along a, the ε₂ of the transitions between bands is already over 1 at 0.3 eV, the lowest energy that is looked at, so no onset is given. A clear window, in which it stays under 1 just above the plasmon, is looked for only where the plasmon lies under 5 eV.", "At 633 nm, by axis, ε is −13 + 11i along a, −8.0 + 16i along b and −8.4 + 18i along c. Depending on the polarisation, it reflects 72% along a, 62% along b and 63% along c, a contrast of 10 points.", "The absorption of a small sphere of it in water has no strong, clear peak between 0.5 and 5 eV, but rises to 95 μm² per μm³ by 5 eV. The sphere's plasmon needs ε₁ near −3.5 and a small ε₂.", "From 7.47 eV to 7.54 eV, ε₁ is negative for one polarisation and positive for another. But to count as hyperbolic it has to be larger in size than ε₂ in both, and no such range is 0.05 eV wide. Within that stretch it comes nearest at 7.52 eV, where ε is −0.62 + 3.1i along a, −0.19 + 2.9i along b and 0.02 + 3.1i along c."]}, "run_times": {"this_property": ["r²SCAN single point with independent-particle optics (14 atoms, 288 k-points, 144-point k-mesh for the optics, 193 bands, k·p interpolation between the k-points): 65 s on 16 vCPUs (AMD EPYC)."]}}